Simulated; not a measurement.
{"conductor": "W (bcc)", "space_group": "Im-3m (229)", "shape": "a free-standing wire along [100]", "atoms_in_the_bare_cut's_repeat": "W25", "nominal_diameter_nm_at_r²SCAN's_lattice": 1.27, "series": ["The wires of W (bcc) along [100]", "Conductors' bare wires of about 1.25 nm in diameter"], "about": "The ballistic conductance counts the channels that are open along the current, with the atoms at rest. It's the most that this perfect periodic structure could pass, with ideal contacts, and isn't a resistivity: a real line conducts far less once it's longer than a mean free path, and roughness can scatter its surface's states most.", "method": "Plane-wave PAW DFT in VASP, in r²SCAN, PBEsol, RPBE and PBEsol+SOC, at 450 eV, with the datasets W_sv, about 11 Å of vacuum and no dipole correction. The structure is r²SCAN's, and in PBEsol and RPBE it's scaled evenly to that method's own bulk volume, without being relaxed again. PBEsol+SOC adds spin–orbit coupling to PBEsol's converged potential, without further self-consistency. The self-consistent run, which gives the work function, has a Gaussian smearing of 0.06 eV, and k-points that span 60 Å or more. In its fixed potential we took the bands and their slopes at 60 k-points in r²SCAN, on a mesh that is 3 times as fine near the Fermi level. Our own script then continued each level linearly across its cell of that mesh, found the chemical potential at 300 K, and averaged the number of open channels over the electrons' energies. The bulk's values are calculated likewise, along the same direction. The nominal diameter and cross-section are those of a cylinder that holds the conductor's atoms at the bulk's mean volume for an atom. The excess energy is at 0 K, over as much of the bulk crystal as its atoms make. 1 fΩ m² is 10⁻¹⁵ Ω m², and one quantum is 77.5 µS.", "structure_found_by": "Of the round cuts of about this diameter through the crystal, we took the one that breaks the fewest bonds for its girth, by a count of bonds and not by DFT. It keeps r²SCAN's bulk lattice along its axis, in the shortest repeat. PBEsol relaxed all its atoms, both as cut and from a shaken start with no symmetry. The shaken one ended no lower, to within 8 meV, so r²SCAN then relaxed the other. Longer repeats and other packings weren't searched, so it needn't be the lowest form, and a real wire might reconstruct or break up. r²SCAN's relaxation has 0.1 eV of smearing, and k-points that span 40 Å or more. With those it also tried a start with parallel moments and one with mixed signs. No moment of 0.1 μB stayed that lowers the cell by 3 meV, so the final runs start with no spin. r²SCAN was also searched again with its final run's settings, from parallel and mixed moments, and the lowest settled state is taken if it's over 3 meV lower, in that method alone and with no further relaxation.", "tests": "Our sums gave free electrons' exact conductance within 1% in one, two and three dimensions, but they can miscount at a node or a small gap, usually upwards, unless the mesh there is very fine. Several metals' bulk conductances are within about 1% of those that a second code, our DFT code, gave by another method, and CoSi's and CuAl2's within 3%. A finer mesh moved most tested bulks' by at most about 1%. In six wires, of Cu, Ru, Mo, NiAl, CoSi and NbAs, a cutoff of 600 eV, 5 Å more vacuum or denser k-points in the self-consistent run moved r²SCAN's conductance by at most 1.3%, its excess energy by 0.2% and its work function by 0.09 eV (2%). Two other settings matter more. ", "lab_check": "The conductance hasn't been checked against measurements. The work functions missed our check, on 24 clean faces of ten elements, in films of 1.5 nm or more, against Derry, Kern and Worth's recommended values (as arXiv:1902.07811 quotes them). On average r²SCAN's were 0.28 eV (5.9%) off, PBEsol's 0.20 eV (4.2%) and RPBE's 0.41 eV (8.7%), mostly too low, where our mark was 5%. Their changes between faces were 38 to 43% off, against a mark of 35%, though about 89% had the right sign.", "results": {"r²SCAN": {"ballistic_conductance_along": {"[100]": {"in_quanta_of_2e2_over_h": 18.2, "per_area_of_the_cross_section_per_fOhm_m2": 1.12, "the_bulk's_per_fOhm_m2": 0.875, "over_the_bulk's": 1.28, "quanta_with_the_chemical_potential_shifted_by_eV": {"-0.2": 19.3, "-0.1": 21.1, "+0.1": 14.2, "+0.2": 15.0}, "conductivity_over_the_bulk's_if_all_states_had_one_lifetime": 0.937}}, "density_of_states_at_the_chemical_potential_per_eV_and_atom_of_the_conductor": 0.666, "the_bulk's_density_of_states": 0.37, "work_function_eV": 4.24, "excess_energy_eV_per_atom": 1.192, "excess_energy_per_nominal_surface_J_m2": 3.79}, "PBEsol": {"lengths_scaled_by": 0.9949, "ballistic_conductance_along": {"[100]": {"in_quanta_of_2e2_over_h": 18.5, "per_area_of_the_cross_section_per_fOhm_m2": 1.15, "the_bulk's_per_fOhm_m2": 0.989, "over_the_bulk's": 1.16, "quanta_with_the_chemical_potential_shifted_by_eV": {"-0.2": 19.0, "-0.1": 21.6, "+0.1": 17.1, "+0.2": 18.1}, "conductivity_over_the_bulk's_if_all_states_had_one_lifetime": 0.862}}, "density_of_states_at_the_chemical_potential_per_eV_and_atom_of_the_conductor": 0.639, "the_bulk's_density_of_states": 0.442, "work_function_eV": 4.29, "excess_energy_eV_per_atom": 1.203, "excess_energy_per_nominal_surface_J_m2": 3.86}, "RPBE": {"lengths_scaled_by": 1.008, "ballistic_conductance_along": {"[100]": {"in_quanta_of_2e2_over_h": 18.3, "per_area_of_the_cross_section_per_fOhm_m2": 1.11, "the_bulk's_per_fOhm_m2": 0.901, "over_the_bulk's": 1.23, "quanta_with_the_chemical_potential_shifted_by_eV": {"-0.2": 19.1, "-0.1": 21.2, "+0.1": 15.0, "+0.2": 16.9}, "conductivity_over_the_bulk's_if_all_states_had_one_lifetime": 0.899}}, "density_of_states_at_the_chemical_potential_per_eV_and_atom_of_the_conductor": 0.705, "the_bulk's_density_of_states": 0.428, "work_function_eV": 4.08, "excess_energy_eV_per_atom": 1.063, "excess_energy_per_nominal_surface_J_m2": 3.32}, "PBEsol+SOC": {"lengths_scaled_by": 0.9949, "ballistic_conductance_along": {"[100]": {"in_quanta_of_2e2_over_h": 17.2, "per_area_of_the_cross_section_per_fOhm_m2": 1.07, "the_bulk's_per_fOhm_m2": 0.89, "over_the_bulk's": 1.2, "quanta_with_the_chemical_potential_shifted_by_eV": {"-0.2": 14.1, "-0.1": 17.4, "+0.1": 14.7, "+0.2": 13.1}, "conductivity_over_the_bulk's_if_all_states_had_one_lifetime": 0.792}}, "density_of_states_at_the_chemical_potential_per_eV_and_atom_of_the_conductor": 0.706, "the_bulk's_density_of_states": 0.411}}, "agreement_on_the_conductance_per_area": {"[100]": {"range_across_methods_as_percent_of_their_mean": 7, "it_is": "above the bulk's in every method"}}, "inside_the_wire": {"about": "In r²SCAN. The shares of the conductance along [100] weigh each state by its projections on the atoms' spheres, which favour d orbitals.", "a_bond_joins_atoms_of_the_ideal_cut_within_A": 3.3, "percent_of_the_bulk's_bonds_lost": 22, "mean_change_in_a_bond's_length_percent": -1.8, "widest_distance_across_between_nuclei_A": 12.1, "percent_of_atoms_that_lost_a_bond": 64, "percent_of_the_conductance_on_those": 77}, "structure_in_r²SCAN": {"repeat_A": [[3.1728, 0.0, 0.0]], "currents'_directions": {"[100]": [1.0, 0.0, 0.0]}, "atoms_A": [["W", 0.0, 5.925, 10.262], ["W", 1.586, 8.158, 10.262], ["W", 1.586, 5.925, 12.495], ["W", 1.586, 5.925, 8.029], ["W", 1.586, 3.692, 10.262], ["W", 0.0, 8.15, 12.488], ["W", 0.0, 8.15, 8.037], ["W", 0.0, 3.7, 12.488], ["W", 0.0, 3.7, 8.037], ["W", 0.0, 10.309, 10.262], ["W", 0.0, 1.541, 10.262], ["W", 0.0, 5.925, 14.646], ["W", 0.0, 5.925, 5.879], ["W", 1.586, 10.328, 8.021], ["W", 1.586, 1.522, 12.504], ["W", 1.586, 10.328, 12.504], ["W", 1.586, 8.167, 14.666], ["W", 1.586, 8.167, 5.859], ["W", 1.586, 3.683, 14.666], ["W", 1.586, 3.683, 5.859], ["W", 1.586, 1.522, 8.021], ["W", 0.0, 10.211, 14.549], ["W", 0.0, 10.211, 5.976], ["W", 0.0, 1.639, 14.549], ["W", 0.0, 1.639, 5.976]]}, "run_times": ["r²SCAN relaxation of a bulk crystal, in VASP, 2 runs (1 atoms): 13 to 32 s each on 16 vCPUs (AMD EPYC, Intel Xeon).", "r²SCAN bands of a bulk crystal, in VASP (1 atoms): 272 s on 16 vCPUs (AMD EPYC).", "PBEsol relaxation of a bulk crystal, in VASP, 2 runs (1 atoms): 5 to 12 s each on 16 vCPUs (AMD EPYC).", "PBEsol bands of a bulk crystal, in VASP (1 atoms): 67 s on 16 vCPUs (Intel Xeon).", "RPBE relaxation of a bulk crystal, in VASP, 2 runs (1 atoms): 11 to 16 s each on 16 vCPUs (AMD EPYC, Intel Xeon).", "RPBE bands of a bulk crystal, in VASP (1 atoms): 48 s on 16 vCPUs (Intel Xeon).", "PBEsol bands with spin–orbit coupling of a bulk crystal, in VASP (1 atoms): 193 s on 16 vCPUs (Intel Xeon).", "PBEsol relaxation of a wire, in VASP, 2 runs (25 atoms): 856 to 1,434 s each on 32 vCPUs (AMD EPYC).", "r²SCAN relaxation of a wire, in VASP (25 atoms): 882 s on 32 vCPUs (Intel Xeon).", "r²SCAN single point of a wire, in VASP, 4 runs (25 atoms): 1,610 to 3,674 s each on 32 vCPUs (AMD EPYC, Intel Xeon).", "r²SCAN bands of a wire, in VASP (25 atoms): 3,506 s on 32 vCPUs (Intel Xeon).", "r²SCAN single point of a bulk crystal, in VASP (1 atoms): 45 s on 16 vCPUs (Intel Xeon).", "PBEsol bands of a wire, in VASP (25 atoms): 2,401 s on 32 vCPUs (AMD EPYC).", "PBEsol single point of a bulk crystal, in VASP (1 atoms): 21 s on 16 vCPUs (AMD EPYC).", "RPBE bands of a wire, in VASP (25 atoms): 2,006 s on 32 vCPUs (Intel Xeon).", "RPBE single point of a bulk crystal, in VASP (1 atoms): 20 s on 16 vCPUs (AMD EPYC).", "PBEsol bands with spin–orbit coupling of a wire, in VASP (25 atoms): 9,555 s on 32 vCPUs (AMD EPYC)."]}